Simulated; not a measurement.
{"formula": "C6H18CoHgN4S5Sb2", "space_group": "P-1", "property": "refractive index and optical absorption", "method": {"name": "r²SCAN+rVV10 by independent particles, moved to HSE06's gap, without excitons, local fields, phonons or spin–orbit coupling", "program": "dft", "known_error": "We have no test on magnets, and in our tests on 54 other crystals with direct gaps over 1.2 eV, it missed the refractive index measured below the gap by 3% on average."}, "notes": ["HSE06 can open a false gap in a magnetic chalcogenide, pnictide or intermetallic compound of V, Cr, Fe, Co or Ni that is really a metal, or make a real gap far too wide: in one of our tests three times the measured one.", "The onsets share the error of HSE06's gap. In our tests on 44 magnetic insulators of 3d metals, HSE06 missed the measured gap, mostly an edge of absorption, by 0.7 eV on average, and was usually too wide.", "The remaining notes are on the crystal's structure and ground state.", "Without a U, the gap in r²SCAN+rVV10 of a compound with moments on an open d shell can be several times too narrow.", "r²SCAN+rVV10 can choose the wrong magnetic order, or give one to a crystal that really has none."], "structure": {"cell": {"a": 7.325, "b": 10.376, "c": 12.273, "alpha": 69.37, "beta": 78.31, "gamma": 86.62}, "sites": [["N", "2i", 0.0089, 0.2653, 0.2831], ["N", "2i", 0.1492, 0.9547, 0.2576], ["N", "2i", 0.2171, 0.2146, 0.0853], ["N", "2i", 0.4833, 0.2208, 0.2146], ["H", "2i", -0.0064, 0.106, 0.0744], ["H", "2i", 0.0073, 0.9391, 0.282], ["H", "2i", 0.0396, 0.358, -0.0146], ["H", "2i", 0.054, 0.3534, 0.2899], ["H", "2i", 0.0923, 0.7768, 0.6436], ["H", "2i", 0.1605, 0.6102, 0.8356], ["H", "2i", 0.1485, 0.787, 0.8185], ["H", "2i", 0.151, 0.8822, 0.1145], ["H", "2i", 0.1698, 0.4223, 0.0627], ["H", "2i", 0.1916, 0.119, 0.9612], ["H", "2i", 0.2064, 0.8698, 0.3106], ["H", "2i", 0.3601, 0.9578, 0.115], ["H", "2i", 0.3494, 0.6608, 0.9527], ["H", "2i", 0.4151, 0.3259, 0.931], ["H", "2i", 0.4287, 0.8609, 0.7799], ["H", "2i", 0.4402, 0.4133, 0.0948], ["H", "2i", 0.4839, 0.1618, 0.0171], ["H", "2i", 0.4791, 0.7282, 0.7354], ["Hg", "2i", 0.1688, 0.3391, 0.7212], ["Co", "2i", 0.2226, 0.1284, 0.2863], ["Sb", "2i", 0.2934, 0.5747, 0.3722], ["Sb", "2i", 0.4323, 0.1759, 0.5286], ["C", "2i", 0.0674, 0.6983, 0.8259], ["C", "2i", 0.092, 0.3327, 0.0683], ["C", "2i", 0.146, 0.104, 0.0559], ["C", "2i", 0.2082, 0.9662, 0.1321], ["C", "2i", 0.4096, 0.2547, 0.0223], ["C", "2i", 0.4956, 0.6832, 0.9088], ["S", "2i", 0.1529, 0.603, 0.2001], ["S", "2i", 0.1462, 0.3487, 0.4963], ["S", "2i", 0.2591, 0.0142, 0.4811], ["S", "2i", 0.3222, 0.0993, 0.7433], ["S", "2i", 0.4132, 0.5141, 0.6997]], "relaxed_in": "r²SCAN+rVV10", "starting_structure": "a measured one from the Crystallography Open Database"}, "values": {"refractive_index_at_long_wavelengths": 2.22, "electronic_permittivity": 4.92, "refractive_index_at_589_nm": 2.37, "refractive_index_at_589_nm_by_polarisation": {"at 56° from c": 2.26, "at 34° from c": 2.29, "at 43° from a": 2.56}, "birefringence_at_long_wavelengths": 0.198, "birefringence_at_589_nm": 0.297, "abbe_number": 8.3, "onset_of_direct_absorption_at_1_per_μm_eV": 2.79, "onset_above_band_gap_eV": 0.0, "onset_of_direct_absorption_at_10_per_μm_eV": 3.04, "direct_absorption_at_589_nm_per_μm": 0, "efficiency_of_an_ideal_solar_cell_0.5_μm_thick_by_direct_absorption_percent": 6.8}, "ground_state": {"method": "r²SCAN+rVV10", "program": "dft", "energy_above_hull_meV_per_atom": 88, "magnetic_order": "antiferromagnetic"}, "notes_on_the_results": {"notes": ["Every transition is moved up by 0.72 eV, which makes the least direct gap 2.79 eV, as in HSE06. That is also its band gap.", "The transition across r²SCAN+rVV10's least direct gap, at Γ, is forbidden or nearly so: its Kane energy 2|p|²/m is under 0.01 eV. The first transition at that point whose mean Kane energy is 1 eV or more lies 1.46 eV higher.", "Some polarisation reaches 1 per μm at 2.79 eV, and at 3.08 eV all of them do, a spread of 0.29 eV. The first polarisation lies at 21° from b and the last at 52° from a, 79° apart.", "Up to 10 eV, the mean ε₂, smoothed by 0.1 eV, has peaks of 4.9 at 4.8 eV and 4.7 at 6.9 eV.", "Sunlight (AM1.5G) offers 3.1 mA/cm² above the band gap of 2.79 eV, of which a film 500 nm thick on a mirror, with no reflection at its front, absorbs 3.0. With only the radiative loss of a perfect absorber with that gap, a film's efficiency would be 6.8%.", "In a magnet one shift for all transitions is crude, and those within an ion's own shell, which colour many such crystals, are missing. Local fields would lower the index and the absorption most for light polarised perpendicular to its layers. In our tests on four layered semiconductors, that index less the one within the layers was 0.2 to 0.6 too high, so a large birefringence may be half the real one, and a small one many times too small or of the wrong sign. If p, d or f levels of Hg and Sb form a band edge, spin–orbit coupling mixes them, which can brighten a weak or forbidden transition, though not one that parity forbids, and can shrink the spread between polarisations."]}, "run_times": {"this_property": ["HSE06 single point with band energies (74 atoms, 8 k-points, bands at 4 k-points, spin-polarised): 1.7 min on 32 vCPUs (AMD EPYC).", "r²SCAN+rVV10 single point with independent-particle optics (74 atoms, 48 k-points, 364 bands, k·p interpolation between the k-points, spin-polarised): 5.9 min on 16 vCPUs (AMD EPYC).", "r²SCAN+rVV10 single point with independent-particle optics (74 atoms, 48 k-points, 1 k-point for the optics, 109 empty bands, spin-polarised): 6.5 min on 16 vCPUs (AMD EPYC).", "Together these used 4.2 vCPU-hours."]}}